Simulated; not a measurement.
{"formula": "Ba2BiScS5", "space_group": "Cmc2_1", "property": "relaxed structure and formation energy", "method": {"name": "r²SCAN+rVV10", "program": "dft"}, "notes": ["A learned potential took the relaxation's first steps, and DFT finished it. No distortion of lower symmetry was looked for, except any that an order of spins or orbitals brings, so the crystal may be unstable against one.", "The values with spin–orbit coupling rest on a further run, with no atom moved. All the others leave it out. In our tests on four compounds of Pb, formation energies lay 0.12 eV per atom below measured enthalpies on average without the coupling, and 0.03 below with it.", "The hull is built from a list of measured and predicted phases of these elements, in the same method. Most of those were relaxed by a learned potential and then loosely by DFT, which in a few left the potential's cell as it was.", "In our tests the cohesive energies of 22 transition metals missed by 0.4 eV per atom on average, and a compound carries its elements' errors in proportion.", "Without spin–orbit coupling, which lowers free atoms of Tl, Pb, Bi and Po, the cohesive energy is too high.", "A label such as Ba1 counts that element's sites, in the structure's order.", "Our list of phases has no other structure of this formula, so none was compared.", "Without spin–orbit coupling, the gap in r²SCAN+rVV10 of a compound of Pb, Bi or Po can be far wider than the real one, as it is in PbTe and Bi₂Te₃.", "With spin–orbit coupling a gap in r²SCAN+rVV10 is usually too narrow, so it needn't be nearer the real one than the gap without."], "structure": {"cell": {"a": 4.137, "b": 17.359, "c": 13.303}, "sites": [["Ba", "4a", 0, 0.1065, 0], ["Ba", "4a", 0, 0.1449, 0.3774], ["Bi", "4a", 0, 0.4658, 0.2258], ["Sc", "4a", 0, 0.2154, 0.6571], ["S", "4a", 0, 0.07, 0.6078], ["S", "4a", 0, 0.2786, 0.0336], ["S", "4a", 0, 0.318, 0.2901], ["S", "4a", 0, 0.36, 0.6848], ["S", "4a", 0, 0.4893, 0.9167]], "relaxed_in": "r²SCAN+rVV10", "before_relaxation": {"source": "a calculated one from the Alexandria database", "space_group": "Cmc2_1", "cell": {"a": 4.184, "b": 17.453, "c": 13.675}, "sites": [["Ba", "4a", 0, 0.1031, 0], ["Ba", "4a", 0, 0.1444, 0.3694], ["Bi", "4a", 0, 0.4615, 0.2183], ["Sc", "4a", 0, 0.2179, 0.6453], ["S", "4a", 0, 0.0711, 0.6005], ["S", "4a", 0, 0.2767, 0.0227], ["S", "4a", 0, 0.3134, 0.2723], ["S", "4a", 0, 0.3617, 0.6775], ["S", "4a", 0, 0.4917, 0.9054]]}}, "values": {"formation_energy_eV_per_atom": -1.799, "energy_above_hull_meV_per_atom": 98, "cohesive_energy_eV_per_atom": 4.75, "band_gap_eV": 1.23, "gap_is_direct": true, "least_direct_gap_eV": 1.23, "density_g_per_cm3": 4.79, "volume_Å3_per_atom": 26.53, "magnetic_order": "none", "formation_energy_with_spin_orbit_eV_per_atom": -1.765, "band_gap_with_spin_orbit_eV": 1.06, "least_direct_gap_with_spin_orbit_eV": 1.07, "dimensions_of_bonding": 3, "is_polar": true, "nearest_neighbours_Å": {"Sc–S": 2.54, "Bi–S": 2.66, "Ba–S": 3.02}, "neighbours": {"Ba1": "8 S at 3.02 to 3.71 Å", "Ba2": "8 S at 3.16 to 3.33 Å", "Bi": "5 S (4 at 2.66 to 2.70 and 1 at 3.07 Å)", "Sc": "6 S at 2.54 to 2.78 Å [ScS₆ octahedron, angles 80 to 103°]", "S1": "1 Sc at 2.61 Å, 2 Bi at 2.67 Å and 2 Ba at 3.33 and 3.38 Å", "S2": "2 Sc at 2.64 Å (103° apart) and 3 Ba (1 at 3.02 and 2 at 3.22 Å)", "S3": "1 Bi at 2.70 Å, 2 Sc at 2.78 Å and 3 Ba (1 at 3.22 and 2 at 3.71 Å)", "S4": "1 Sc at 2.54 Å, 1 Bi at 3.07 Å and 4 Ba (2 at 3.26 and 2 at 3.29 Å)", "S5": "1 Bi at 2.66 Å and 4 Ba (2 at 3.11 and 2 at 3.16 Å)"}, "shortest_distances_of_other_pairs_Å": {"Bi–Sc": 3.87, "Ba–Sc": 3.92}, "lowest_mixture_of_other_formulas": [{"formula": "Ba3Sc2S6", "space_group": "R-3c", "share_of_atoms": 0.611, "formation_energy_eV_per_atom": -2.413, "structure_is_from": "our own calculations"}, {"formula": "BaBi2S4", "space_group": "P-6", "share_of_atoms": 0.389, "formation_energy_eV_per_atom": -1.084, "structure_is_from": "the Materials Project"}], "energy_above_that_mixture_meV_per_atom": 98}, "notes_on_the_results": {"notes": ["Through its 8 S, Ba1 shares faces with 3 Ba, edges with 3 Ba, 4 Bi and 3 Sc, and corners with 4 Ba and 3 Sc. Through its 8 S, Ba2 shares faces with 3 Ba and 1 Sc, edges with 3 Ba, 2 Bi and 2 Sc, and corners with 4 Ba, 3 Bi and 2 Sc. Through its 5 S, Bi shares edges with 6 Ba and 2 Sc, and corners with 3 Ba, 2 Bi (Bi–S–Bi 102°) and 1 Sc. Through its 6 S, Sc shares a face with 1 Ba, edges with 5 Ba, 2 Bi and 2 Sc, and corners with 5 Ba and 1 Bi.", "The formation energy is relative to bcc Ba, rhombohedral Bi, hcp Sc (ferromagnetic in r²SCAN+rVV10, unlike the real metal; the moments lower that metal by about 40 meV per Sc atom) and orthorhombic S₈.", "No moments survive from a start with parallel spins.", "The band gap is direct, at a point near k = (0.5, 0, 0). The conduction bands are as low at the zone-boundary point k = (0.5, 0.5, 0), to within 0.01 eV. Here k is in the reciprocal axes of the conventional cell."], "on_the_method": {"known_error": "On compounds with a large volume per atom in our tests, it missed measured formation enthalpies by 0.06 eV per atom and volumes by 1.7% on average. Its competing phases and elements may have used any of our builds. Put on one zero, their energies agreed within 0.13 meV per atom in nine of ten, but about one magnetic run in fifty ended in another state."}}, "run_times": {"relaxation_and_ground_state": ["The learned potential PET-MAD, first guess at the structure, which DFT may not use (18 atoms): 18 s on 4 vCPUs (AMD EPYC).", "r²SCAN+rVV10 single point, 2 runs (18 atoms, 20 k-points): 11 s and 25 s (spin-polarised) on 4 vCPUs (AMD EPYC).", "r²SCAN+rVV10 single point (18 atoms, 96 k-points): 12 s on 16 vCPUs (AMD EPYC).", "r²SCAN+rVV10 relaxation (18 atoms, 20 k-points, 8 steps): 21 s on 16 vCPUs (AMD EPYC).", "r²SCAN+rVV10 single point with band energies, 3 runs (18 atoms, 24 k-points): from 13 s (bands at 17 k-points) to 19 s (bands at 33 k-points) on 16 vCPUs (AMD EPYC), summing to 50 s.", "r²SCAN+rVV10+SOC single point with band energies, 2 runs (18 atoms, 20 k-points): 24 s (with a search for the band edges over many further k-points) and 25 s (bands at 12 k-points) on 16 vCPUs (AMD EPYC).", "Together these used 39 vCPU-minutes."]}}